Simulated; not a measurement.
{"film": "amorphous In–Ga–Zn oxide (In:Ga:Zn = 1:3:6)", "defect": "one added H", "method": "Plane-wave PAW DFT in VASP 6.6.1, with the potentials In_d, Ga_d_GW, Zn, O and H, at 450 eV, in a periodic amorphous cell of about 72 metal atoms, made self-consistent at the one k-point (¼, ¼, ¼). Each run begins with a rough one in PBEsol, which in a charged cell gives a BRMIX warning, as it starts from neutral atoms. Every run is a single point at a structure that r²SCAN relaxed in our DFT code, in a cell that a learned potential had quenched. A defect's structure is a minimum from a search about one site. It needn't be the lowest there, nor its charge the stable one. The cell has one defect for about 100 O, and a uniform background cancels any charge. Its O are matched to the perfect film's by the least movement, which also names any vacant site, and a distance from the defect is from the nearest of that site and its H. r²SCAN and LAK are meta-GGAs, and HSE06 is a screened hybrid. A quadrupole coupling, as NMR sees it, is C_Q = eQV_zz/h, where V_zz is the largest principal value in size of the electric field gradient at the nucleus, with the atoms at rest and no spin. η is that tensor's asymmetry, from 0 to 1, and near 1 the sign of C_Q means little. Q is 2.85783 for ²H, −25.58 for ¹⁷O, 772 for ¹¹⁵In, 107 for ⁷¹Ga and 122 for ⁶⁷Zn, in mb (Pyykkö, Mol. Phys. 116, 1328, 2018), the last good to 8%. The cores are frozen, so their polarisation is left out. The atoms described are any H, any hydroxyl's O, the nearest metal to any H on metal and, where electrons are trapped, the nearby metal or pair of metals whose spheres gain most s electrons in r²SCAN. Beside an H, those must also match the metals that hold the electrons in our DFT code. If that leaves no O or no metal, the most changed one is added, which is that within 4 Å whose 1s level the defect moves most, up or down. In, Ga and Zn count as bonded to O within 2.65, 2.35 and 2.5 Å, and to H within 2.45, 2.2 and 2.25, and H to O within 1.3.", "film's_making": "The film is modelled by 8 cubic, periodic and stoichiometric cells of 154 atoms, with no surface and no hydrogen of their own. A learned potential cooled each from a melt, at 10 K/ps from 1,900 to 700 K, at no pressure. r²SCAN relaxed the cells to zero pressure, though a cube keeps a shear stress of about 1 GPa, and aged them: it put a vacancy (neutral, and +2) or a proton at each O, or a hydride beside each metal atom, relaxed, undid that and relaxed again, and kept any form that was over 0.04 eV lower with no O–O or metal–metal bond. A wider search can still find lower ones. A sputtered or ALD film isn't made so, and its structure may differ.", "known_errors": "Against PySCF's r²SCAN with all electrons in 11 small molecules, the gradients at In, Ga and Zn were on average 10 to 12% too small with the usual potentials, and 2 to 4% with semicore ones, which free the next s and p shells. With either they were about 4% too small at O, and 3% too large at H. In four cells of amorphous InGaZnO₄, semicore potentials raised In's by 10%, Ga's by 9% and Zn's by 4%. No value here is corrected for that. In five defects' cells with the usual potentials, a cutoff of 600 eV or four k-points moved an element's in r²SCAN by under 1% on average. No larger cell was tried, and no second code has repeated a film.", "lab_check": "Against seven measured couplings of Zn, Ga and O in crystalline oxides and hydroxides, r²SCAN's median miss was 20%, which misses our bar of 15%, LAK's 20% and HSE06's 18%. r²SCAN's were 20 to 26% too small at three Ga, 43% at the one Zn, and up to 17% too large at three O. With semicore potentials, which we tried afterwards, its median miss was 18%. We found none at In or H, or in a film.", "series": "Quadrupole couplings: added H atoms in amorphous In–Ga–Zn oxide (In:Ga:Zn = 1:3:6)", "cell": {"name": "cell 1, site 99", "atoms_with_no_defect": "In7 Ga21 Zn42 O84", "side_Å": 12.53, "film's_density_g/cm³": 5.44}, "charge": "−1", "hydrogen_is": "H on metal", "atoms_within_4_Å_of_the_defect_or_described_below,_by_their_numbers_in_this_cell,_xyz_in_Å": "H 154: 0.00 0.00 0.00; Zn 35: 0.98 1.04 0.91; Zn 65: -1.49 -0.86 0.29; O 91: -2.35 0.80 -0.56; O 77: 1.79 -1.38 1.39; O 150: -0.82 -1.91 1.93; Zn 43: 0.64 -2.72 0.65; O 93: 0.09 2.87 0.49; Ga 26: -1.58 2.48 -0.27; O 149: 0.28 0.79 2.88; O 83: 2.96 1.19 0.62; Zn 55: -0.29 -2.11 -2.52; O 99: -0.29 -3.24 -0.95; O 78: 1.94 1.01 -2.60; Zn 44: -2.34 0.66 -2.55; O 129: -1.86 -1.09 -2.84; Ga 24: 3.40 -0.68 0.89; O 117: -2.93 -2.09 -0.22; In 5: 0.86 -1.30 3.33; Zn 64: 3.46 1.12 -1.39; O 120: 1.61 -1.97 -2.98", "about_this_form": ["This form came from a search for H on metal, which usually isn't the lowest at this charge: in r²SCAN a hydroxyl beside a metal–metal bond is often lower.", "The film doesn't go back once this defect is undone, so its changes include a lasting rearrangement."], "nuclei": [{"nucleus": "²H of atom 154", "is": "an H on metal", "neighbours_(and_how_many_O_each_metal_has)": "Zn at 1.70 Å (3 O), Zn at 1.75 Å (3 O); nearest O at 2.55 and 2.65 Å", "C_Q_MHz": {"r²SCAN": 0.06, "LAK": 0.062, "HSE06": 0.064}, "η": {"r²SCAN": 0.18, "LAK": 0.17, "HSE06": 0.2}}, {"nucleus": "¹⁷O of atom 93", "is": "the most changed O within 4 Å", "neighbours_(and_how_many_O_each_metal_has)": "Ga at 1.88 Å (4 O), Zn at 2.03 Å (4 O), Zn at 2.04 Å (4 O), Zn at 2.08 Å (3 O)", "from_the_defect_Å": 2.91, "in_the_perfect_film": "Ga at 1.89 Å (4 O), Zn at 1.95 Å (4 O), Zn at 1.98 Å (4 O), Zn at 2.16 Å (5 O)", "moved_from_there_Å": 0.24, "in_the_perfect_film_in_r²SCAN": {"C_Q_MHz": -2.06, "η": 0.82}, "C_Q_MHz": {"r²SCAN": -2.24, "LAK": -2.16, "HSE06": -2.31}, "η": {"r²SCAN": 0.62, "LAK": 0.54, "HSE06": 0.68}}, {"nucleus": "⁶⁷Zn of atom 35", "is": "the nearest metal to an H on metal", "neighbours": "O at 2.01, 2.08 and 2.11 Å; H at 1.70 Å; nearest metal Ga at 2.97 Å", "from_the_defect_Å": 1.7, "in_the_perfect_film": "O at 1.97, 2.02, 2.11, 2.16 and 2.47 Å; nearest metal Ga at 2.89 Å", "moved_from_there_Å": 0.11, "in_the_perfect_film_in_r²SCAN": {"C_Q_MHz": -21.2, "η": 0.3}, "C_Q_MHz": {"r²SCAN": -12.1, "LAK": -12.4, "HSE06": -12.8}, "η": {"r²SCAN": 0.56, "LAK": 0.56, "HSE06": 0.54}}], "other_atoms_within_4_Å": {"columns": "the atom (and its neighbours), its distance from the defect in Å, C_Q in MHz in the perfect film in r²SCAN, the same here in r²SCAN, LAK and HSE06, and η here in r²SCAN", "rows": ["Zn 65 (3 O and 1 H, was 3 O) 1.75 45.1 40.3 41.3 40.9 0.20", "O 91 (GaZn3, was GaZn2) 2.55 5.13 2.45 2.43 2.50 0.95", "O 77 (InGaZn, was InGaZn2) 2.65 2.92 4.51 4.27 4.66 0.51", "O 150 (In2Zn2) 2.84 3.23 2.54 2.33 2.71 0.53", "Zn 43 (4 O, was 5 O) 2.87 22.3 -21.9 -22.3 -23.1 0.98", "Ga 26 (4 O) 2.96 22.4 -12.7 -12.6 -13.1 0.68", "O 149 (InGaZn2) 3.00 1.59 -1.52 1.53 -1.46 0.99", "O 83 (GaZn3) 3.25 -1.27 -1.40 1.37 -1.42 0.96", "Zn 55 (4 O) 3.31 24.6 27.2 27.8 27.7 0.48", "O 99 (Zn4) 3.39 1.65 1.85 1.81 1.86 0.72", "O 78 (GaZn2) 3.40 -4.53 -4.13 -3.93 -4.27 0.99", "Zn 44 (3 O) 3.53 55.8 57.2 57.8 57.9 0.55", "O 129 (Zn3) 3.56 4.37 4.21 4.05 4.30 0.94", "Ga 24 (4 O) 3.58 21.5 21.8 21.9 22.7 0.52", "O 117 (Zn4) 3.61 2.76 2.87 2.81 2.91 0.59", "In 5 (6 O) 3.67 79 60 59 66 0.95", "Zn 64 (5 O) 3.89 7.6 8.0 8.2 8.2 0.66", "O 120 (GaZn3) 3.92 2.65 3.12 2.87 3.27 0.67"]}, "run_times": ["r²SCAN ground state, with core levels and field gradients, in VASP, 2 runs (154 to 155 atoms): 414 to 525 s each on 16 vCPUs (AMD EPYC, Intel Xeon).", "LAK ground state, with core levels and field gradients, in VASP (155 atoms): 779 s on 16 vCPUs (AMD EPYC).", "HSE06 ground state, with core levels and field gradients, in VASP (155 atoms): 2,825 s on 16 vCPUs (Intel Xeon)."]}